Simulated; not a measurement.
{"formula": "LiGaTe2", "space_group": "I-42d", "property": "band gap under pressure", "method": {"name": "r²SCAN+rVV10, from cells of slightly less and more volume with the shape and atoms relaxed, at 0 K", "program": "dft", "known_error": "In our tests of r²SCAN on nine mostly stiff crystals without moments, the gap's dE/d ln V was on average 1.0 eV from the measured one and its dE/dP 7 meV per GPa, though a soft crystal's error per GPa can be many times that."}, "notes": ["The slopes leave out spin–orbit coupling, which can change them.", "The remaining notes are on the crystal's structure and ground state.", "The gap in r²SCAN+rVV10 is typically 20 to 30% too narrow, by our tests.", "With spin–orbit coupling a gap in r²SCAN+rVV10 is usually too narrow, so it needn't be nearer the real one than the gap without."], "values": {"gap_slope_with_pressure_meV_per_GPa": -39.9, "gap_slope_with_log_volume_eV": 1.26, "least_direct_gap_slope_with_log_volume_eV": -3.47, "hydrostatic_bulk_modulus_GPa": 31.5}, "structure": {"cell": {"a": 6.335, "c": 11.754}, "sites": [["Li", "4a", 0, 0, 0], ["Ga", "4b", 0, 0, 0.5], ["Te", "8d", 0.2654, 0.25, 0.125]], "relaxed_in": "r²SCAN+rVV10", "starting_structure": "a calculated one from the Materials Project"}, "ground_state": {"method": "r²SCAN+rVV10", "program": "dft", "energy_above_hull_meV_per_atom": 0, "band_gap_eV": 2.02, "band_gap_with_spin_orbit_eV": 1.8, "magnetic_order": "none"}, "notes_on_the_results": {"notes": ["With 2% less and more volume (steps of 0.02 in ln V), and the shape and atoms relaxed, the pressure changes by +0.66 and −0.60 GPa, which is a bulk modulus of 31.5 GPa. Each 1% of volume changes a by 0.39% and c by 0.22%.", "The r²SCAN+rVV10 gap changes by −26 meV when squeezed and by +24 meV when stretched, so dE/d ln V is 1.26 eV and dE/dP is −39.9 meV per GPa.", "The least direct gap changes by +70 meV when squeezed and by −69 meV when stretched, so its dE/d ln V is −3.47 eV and its dE/dP is 110.2 meV per GPa."]}, "run_times": {"this_property": ["r²SCAN+rVV10 relaxation in a fixed cell, 5 runs (8 atoms, 200 k-points): from 8 s (1 step) to 11 s (3 steps) on 16 vCPUs (AMD EPYC), summing to 46 s.", "r²SCAN+rVV10 single point with band energies, 3 runs (8 atoms, 36 k-points, bands at 31 k-points): 13 to 14 s each on 4 vCPUs (AMD EPYC), summing to 41 s.", "Together these used 15 vCPU-minutes."]}}